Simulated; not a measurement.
{"formula": "Cd2SiO4", "space_group": "Fddd", "property": "relaxed structure and ground state", "method": {"name": "r²SCANh", "program": "dft", "in_general": "The crystal is relaxed with density functional theory in a plane-wave PAW code, using r²SCANh, a hybrid of r²SCAN with a tenth of exact exchange, with spin. DFT starts from a learned potential's guess (PET-MAD or PET-OMat) where that lies near the starting structure, and from the starting structure too where the guess goes far. A few collinear magnetic orders are tried wherever a moment survives, and the relaxation keeps the starting symmetry unless such an order lowers it. All this is at 0 K, for perfectly ordered crystals, without zero-point energy, spin–orbit coupling, a Hubbard U or long-range dispersion forces. Here r²SCAN relaxes each crystal first and searches its magnetic orders. r²SCANh then relaxes it again on a coarser k-mesh, and its energy is corrected to the usual mesh by the change that r²SCAN shows between the two. That leaves an error of about 2 meV per atom in an insulator, and up to 20 in a metal. Where both functionals give a crystal no moments and a gap of over 0.15 eV, and r²SCAN shows that the coarser mesh displaces its structure, that is corrected in the same way."}, "values": {"volume_Å3_per_atom": 12.43, "density_g_per_cm3": 6.05, "formation_energy_eV_per_atom": -2.088, "band_gap_eV": 3.05, "least_direct_gap_eV": 3.16, "magnetic_order": "none"}, "structure": {"origin_choice": 2, "cell": {"a": 6.005, "b": 9.799, "c": 11.83}, "sites": [["Cd", "16f", 0.125, 0.4403, 0.125], ["Si", "8a", 0.125, 0.125, 0.125], ["O", "32h", 0.0305, 0.2711, 0.4488]], "relaxed_in": "r²SCANh", "starting_structure": "a calculated one from the Materials Project", "before_relaxation": {"space_group": "Fddd", "origin_choice": 2, "cell": {"a": 6.018, "b": 9.836, "c": 11.923}, "sites": [["Cd", "16f", 0.125, 0.4408, 0.125], ["Si", "8a", 0.125, 0.125, 0.125], ["O", "32h", 0.0307, 0.2712, 0.4487]]}}, "notes_on_the_results": {"notes": ["Relaxed Cd₂SiO₄: space group Fddd, 14 atoms in the primitive cell, 12.43 Å³ per atom, 6.05 g/cm³", "Neighbours: Cd has 6 O (2 at 2.19, 2 at 2.38 and 2 at 2.43 Å) [distorted CdO₆ trigonal prism]. Si has 4 O at 1.63 Å [SiO₄ tetrahedron, angles 103 to 115°]. O has 1 Si at 1.63 Å and 3 Cd (1 at 2.19, 1 at 2.38 and 1 at 2.43 Å). The shortest Cd–Si distance is 3.09 Å and Cd–Cd 3.26 Å.", "Formation energy: −2.088 eV per atom, from hcp Cd (space group P6_3/mmc), Si (space group Fd-3m) and O₂ molecules.", "Magnetism: no moments.", "r²SCAN had relaxed the crystal to 12.51 Å³ per atom.", "Band gap (r²SCANh): 3.05 eV, indirect, from a point near k = (0, 0, 0.67) to Γ. The least direct gap is 3.16 eV, at Γ. On this structure r²SCAN's gap is 2.22 eV, and its least direct gap is 2.33 eV. Here k is in the reciprocal axes of the conventional cell."]}, "run_times": {"this_calculation": ["r²SCAN single point, 3 runs (14 atoms): from 4 s (32 k-points) to 15 s (245 k-points) on 4 vCPUs, summing to 33 s.", "r²SCAN single point (14 atoms, 245 k-points): 3 s on one H100 GPU.", "r²SCAN relaxation (14 atoms, 63 k-points, 5 steps): 9 s on 4 vCPUs (AMD EPYC 9R45).", "r²SCANh relaxation (14 atoms, 32 k-points, 5 steps): 26 s on 16 vCPUs (AMD EPYC).", "r²SCAN single point with band energies (14 atoms, 63 k-points, bands at 89 k-points): 5 s on 16 vCPUs (AMD EPYC).", "r²SCAN single point with band energies (14 atoms, 63 k-points, bands at 12 k-points): 7 s on 4 vCPUs (Intel Xeon).", "r²SCANh single point (14 atoms, 63 k-points): 10 s on 16 vCPUs (AMD EPYC).", "Together these used 14 vCPU-minutes and 3 s of an H100."]}}